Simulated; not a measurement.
{"formula": "YScO2(O2)", "space_group": "Cm", "property": "band gap", "method": {"name": "HSE06, without phonons or spin–orbit coupling, but for the values that name the coupling", "program": "dft"}, "notes": ["HSE06's band edges were sought on its k-mesh, at points where the ground state's bands lie at or near their edges, and where its own levels pointed to a narrower gap. So a place that symmetry doesn't fix is usually taken from those bands, and is only rough.", "Coordinates of k are in the reciprocal axes of the conventional cell."], "values": {"band_gap_eV": 5.45, "gap_type": "indirect", "valence_top_at": "near k = (0.92, 0, 0.21)", "conduction_bottom_at": "near k = (1.02, 0.22, −0.29)", "least_direct_gap_eV": 5.62, "least_direct_gap_at": "near k = (0.92, 0, 0.21)", "band_gap_with_spin_orbit_eV": 5.45}, "structure": {"cell": {"a": 6.687, "b": 3.558, "c": 5.945, "beta": 96.06}, "sites": [["Y", "2a", 0, 0, 0], ["Sc", "2a", 0.3608, 0, 0.4551], ["O", "2a", 0.038, 0, 0.3874], ["O", "2a", 0.3278, 0, 0.0969], ["O", "2a", 0.5855, 0, 0.7637], ["O", "2a", 0.7762, 0, 0.6639]], "relaxed_in": "r²SCAN", "starting_structure": "a calculated one from the Alexandria database"}, "ground_state": {"method": "r²SCAN", "program": "dft", "energy_above_hull_meV_per_atom": 76, "band_gap_eV": 4.1, "magnetic_order": "none"}, "notes_on_the_results": {"notes": ["Spin–orbit coupling doesn't change the gap in r²SCAN on this structure, and so is taken not to change HSE06's."], "on_the_method": {"known_error": "In our tests on crystals other than halides to which it gave 4 to 6 eV, HSE06 missed 14 measured band gaps by 0.4 eV on average, nearly always too narrow, and 28 edges of absorption by as much, either way."}}, "run_times": {"this_property": ["HSE06 single point with band energies (6 atoms, 100 k-points, bands at 6 k-points): 10 s on 16 vCPUs (AMD EPYC).", "r²SCAN+SOC single point with band energies (6 atoms, 128 k-points, with a search for the band edges over many further k-points): 10 s on 16 vCPUs (AMD EPYC).", "Together these used 5.3 vCPU-minutes.", "Of these, the runs added for a study of the band edges with spin–orbit coupling (methods run: r²SCAN+SOC) used 2.7 vCPU-minutes.", "A calculation may also rest on runs that weren't added for it."]}}